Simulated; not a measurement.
{"molecule": "MgPh2", "what": "The cross section and rate for the ionisation of diphenylmagnesium by electrons, with its polarisability, in the gas", "formula": "C12H10Mg", "ligands": {"Ph": "phenyl"}, "about": "Each species is calculated as one molecule in vacuum, in its lowest form found. Molecules are chosen to fill series, and some have never been made.", "series": ["The ions of MPh2, in the gas", "The ions of MgPhX, in the gas", "The ions of MgX2, in the gas", "The ions of MgCp₂₋ₙPhₙ, in the gas", "The ions of MgPh₂₋ₙClₙ, in the gas"], "method": {"structure": "The lowest form found of the neutral, a singlet, from starts that the learned potential OrbMol-v2 proposed. It was relaxed in ωB97X-D3(BJ), in PySCF.", "cross_section": "The binary-encounter-Bethe (BEB) model of Kim and Rudd (Phys. Rev. A 50, 3954), a formula with no fitted constant, on the binding and kinetic energies of Hartree–Fock orbitals from PySCF 2.15.1. Those are in def2-TZVP. The level with the largest share (98%) of the orbital that ωB97X-D3(BJ)'s ion lacks is moved to ωB97M-V's vertical ionisation energy, as is any that lies above that, and the others keep Hartree–Fock's energies, which are often too deep. The rates depend strongly on those levels, so they're rougher than the peak. It's the total over all the ions that a collision gives, but leaves out excitation followed by autoionisation. Orbitals of like energies are listed together. Atoms beyond Ne have that basis uncontracted, and SBKJC core potentials, after Huo and Kim (Chem. Phys. Lett. 319, 576). Ionisation from those cores is left out.", "on_G₀W₀'s_levels": "The same sum, on ωB97X-D3(BJ)'s orbitals in that basis, with their binding energies from PySCF's G₀W₀ (density-fitted, by analytic continuation), and with no level moved. Each estimates a band of the photoelectron spectrum, without spin–orbit coupling, though beyond about 20 eV a real band often breaks up into satellites. Levels that DFT puts deeper than 40 eV only keep DFT's energies, and are marked so. A level's make-up is Löwdin's, in the free atoms' orbitals.", "dipole_and_polarisability": "ωB97M-V without its VV10 term, in PySCF, with all electrons in x2c-TZVPPall and diffuse functions. The polarisability is the electronic part alone, from the dipole in small static fields."}, "checks_against_measurements": ["On 13 measured peak cross sections of main-group molecules (etchants, CO2 and halides of Si, Ga, Ge and Sn), BEB on Hartree–Fock's levels is off by a mean of 1.54 Å² (20.6%), and it misses the limits that were set beforehand (20% in values, 50% in their differences, and 85% of those with the right sign). Its mean signed error is -9.8%, and its largest is 3.71 Å². Its differences between related molecules are 38% off, and 10 of the 11 that are clearly not zero have the right sign. On those 13, BEB on G₀W₀'s levels is off by 22.7%, and misses the limits too. On 7 more (alcohols, oxides of nitrogen and C2H2), which are too few to judge, the two are off by 12.5% and 20.6%, or 16.1% and 19.5% with a rough value for SiMe4.", "The rates, and the cross sections away from the peak, aren't checked.", "On 240 measured photoelectron bands up to 20 eV, of 50 small closed-shell molecules with no metal (matched in order), G₀W₀ is off by a mean of 0.24 eV (1.6%) and at most 1.0 eV, which passes the limit of 3% that was set beforehand. On 58 measured first bands of closed shells, many with heavy atoms, G₀W₀ is off by a mean of 0.15 eV (1.3%) and at most 0.5 eV, which passes the limit of 3% that was set beforehand. Radicals' aren't checked.", "On 16 measured polarisabilities (of hydrides, halides, three metallocenes and OsO4), ωB97M-V is off by a mean of 0.31 Å³ (3.6%), which passes the limit of 6% that was set beforehand, as do its trends. It had no case like this one, so this counts as unchecked."], "vertical_ionisation_energy_eV": {"ωB97M-V": 8.63, "PBE0-D3(BJ)": 8.22, "r²SCAN-D4": 7.94, "B2GP-PLYP-D3(BJ)": 8.48}, "Hartree–Fock_orbitals_[binding_eV,kinetic_eV,electrons]": [[8.8, 27.1, 8], [9.9, 35.1, 2, "moved to the ionisation energy"], [11.0, 31.0, 2], [13.0, 37.3, 4], [13.2, 23.3, 4], [14.6, 33.6, 4], [15.5, 32.3, 4], [16.4, 39.3, 4], [16.7, 33.7, 4], [18.6, 25.8, 4], [21.8, 38.7, 8], [27.0, 42.0, 8], [30.8, 39.0, 4], [305.4, 435.9, 24]], "BEB_cross_section_Å²": {"10 eV": 1.2, "12 eV": 3.26, "15 eV": 6.6, "20 eV": 12.6, "30 eV": 21.1, "50 eV": 27.9, "70 eV": 29.0, "100 eV": 27.8, "200 eV": 21.6, "500 eV": 12.5, "1000 eV": 7.55}, "its_peak": {"eV": 69, "Å²": 29.0}, "BEB_rate_coefficient_for_Maxwellian_electrons_m³_per_s": {"kT = 2 eV": {"value": 1.5e-15, "with_the_methods'_highest_and_lowest_ionisation_energies": [1.5e-15, 1.7e-15]}, "kT = 3 eV": {"value": 9.7e-15, "with_the_methods'_highest_and_lowest_ionisation_energies": [9.7e-15, 1e-14]}, "kT = 5 eV": {"value": 5.1e-14, "with_the_methods'_highest_and_lowest_ionisation_energies": [5.1e-14, 5.3e-14]}, "kT = 10 eV": {"value": 2.3e-13, "with_the_methods'_highest_and_lowest_ionisation_energies": [2.3e-13, 2.3e-13]}}, "on_G₀W₀'s_levels": {"G₀W₀_levels_[binding_eV,kinetic_eV,electrons,make-up]": [[8.9, 29.3, 8, "98% C 2p"], [8.9, 36.2, 2, "81% C 2p"], [10.0, 31.4, 2, "69% C 2p"], [11.8, 38.0, 4, "69% C 2p, 29% H 1s"], [12.2, 24.8, 4, "95% C 2p"], [13.2, 34.2, 4, "72% C 2p, 23% H 1s"], [14.1, 33.2, 4, "72% C 2p, 25% H 1s"], [14.5, 39.5, 4, "95% C 2p"], [15.1, 34.7, 4, "44% C 2p, 37% H 1s"], [16.8, 26.2, 4, "62% C 2p, 27% H 1s"], [19.0, 39.3, 8, "52% C 2p, 30% C 2s"], [23.0, 42.8, 8, "60% C 2s, 28% C 2p"], [25.9, 39.6, 4, "72% C 2s"], [279.3, 435.4, 24, "99% C 1s", "DFT's"]], "BEB_cross_section_Å²": {"10 eV": 0.993, "12 eV": 3.12, "15 eV": 7.2, "20 eV": 14.3, "30 eV": 24.0, "50 eV": 31.2, "70 eV": 32.2, "100 eV": 30.7, "200 eV": 23.8, "500 eV": 13.7, "1000 eV": 8.24}, "its_peak": {"eV": 68, "Å²": 32.2}, "BEB_rate_coefficient_for_Maxwellian_electrons_m³_per_s": {"kT = 2 eV": 1.5e-15, "kT = 3 eV": 1e-14, "kT = 5 eV": 5.6e-14, "kT = 10 eV": 2.5e-13}, "agreement": "Its first level, at 8.85 eV, is 3% above ωB97M-V's vertical ionisation energy. Its peak is 11% above that on Hartree–Fock's levels, and its rate at kT = 3 eV is 5% above theirs."}, "in_ωB97M-V": {"dipole_moment_D": 0.0, "mean_polarisability_Å³": 25.1}, "atoms_in_ωB97X-D3(BJ)_Å": "Mg 0.000 0.000 0.000; C -2.845 1.126 0.205; C -4.116 1.508 -0.235; C -4.469 1.337 -1.575; C -3.547 0.784 -2.464; C -2.280 0.406 -2.010; C -1.885 0.563 -0.664; H -2.608 1.278 1.265; H -4.833 1.940 0.469; H -5.462 1.635 -1.925; H -3.815 0.646 -3.516; H -1.585 -0.025 -2.742; C 3.045 0.164 0.321; C 4.317 -0.208 0.767; C 4.469 -1.330 1.584; C 3.344 -2.074 1.946; C 2.078 -1.690 1.491; C 1.885 -0.562 0.666; H 2.971 1.053 -0.318; H 5.193 0.381 0.478; H 5.461 -1.625 1.937; H 3.453 -2.955 2.585; H 1.221 -2.303 1.800", "run_times": ["ωB97X-D3(BJ) relaxations of a neutral species, with its vibrations, and its single points in four functionals and with spin–orbit coupling, and its ions at that structure, its Hartree–Fock orbitals and its dipole in small fields, in PySCF (23 atoms): 747 s on 16 vCPUs (AMD EPYC).", "ωB97X-D3(BJ) single points of a neutral and its cation, with the neutral's Hartree–Fock orbitals and G0W0 levels, in PySCF (23 atoms): 674 s on 16 vCPUs (Intel Xeon)."]}